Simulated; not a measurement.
{"formula": "ZrTiMn11", "space_group": "Cm", "property": "magnetic moments under pressure", "method": {"name": "r²SCAN, from cells of slightly less and more volume with the shape and atoms relaxed, at 0 K", "program": "dft", "known_error": "In our tests of r²SCAN on three strongly magnetic metals, the net moment's fall with pressure was within 12% of the measured one in two of them, but three times too small in YFe₂, and in 29 crystals whose d ln m/d ln V was 1 or more, another meta-GGA found no magnetic order in half, and typically differed by a factor of two in the rest."}, "notes": ["r²SCAN can give V, Cr or Mn moments that are too large, or that the real metal lacks, and may then make it far too soft. In one test, on ten metals in which a third or more of the atoms were of those elements and had at least 1 μB, three bulk moduli were 24 to 43% below the measured ones, and the rest within 18%.", "The remaining notes are on the crystal's structure and ground state.", "A non-collinear magnetic order, of which none was calculated, may be lower.", "r²SCAN can give a metal moments that are too large, or that the real one lacks, and can choose the wrong order.", "r²SCAN's large moments on Mn made several metals' volumes over 5% too large in our tests."], "caution": "The crystal's structure or ground state is in some doubt; see the notes after the results.", "structure": {"cell": {"a": 10.101, "b": 8.964, "c": 5.024, "beta": 119.51}, "sites": [["Zr", "2a", 0, 0, 0], ["Ti", "2a", 0.3535, 0, 0.3569], ["Mn", "2a", 0.1972, 0, 0.7028], ["Mn", "2a", 0.6399, 0, 0.6924], ["Mn", "2a", 0.7551, 0, 0.2871], ["Mn", "4b", 0.223, 0.2569, 0.4838], ["Mn", "4b", 0.2272, 0.2386, 0.9921], ["Mn", "4b", 0.4727, 0.1516, 0.9331], ["Mn", "4b", 0.4763, 0.3013, 0.4516]], "relaxed_in": "r²SCAN", "starting_structure": "a calculated one, made by putting other elements into a structure from the Materials Project or the Crystallography Open Database and relaxing it with the learned potential PET-OMat"}, "values": {"log_moment_slope_with_log_volume": 0.93, "hydrostatic_bulk_modulus_GPa": 72.6}, "ground_state": {"method": "r²SCAN", "program": "dft", "energy_above_hull_meV_per_atom": 72, "magnetic_order": "antiferromagnetic", "kind_of_order_is_decided_in_this_method": false}, "notes_on_the_results": {"notes": ["With 2% less and more volume (steps of 0.02 in ln V), and the shape and atoms relaxed, in the same magnetic order, the pressure changes by +1.50 and −1.41 GPa, which is a bulk modulus of 72.6 GPa. Each 1% of volume changes a by 0.33%, b by 0.31% and c by 0.36%, and the angles too.", "The integral of the spin density's size, which is 3.26 μB per atom, changes by −1.91% when squeezed and by +1.82% when stretched, so d ln m/d ln V is 0.93.", "The remaining notes are on the crystal's structure and ground state.", "The crystal's relaxation began in space group Imm2 with 13 atoms in the primitive cell, and didn't keep that symmetry.", "The magnetic order is undecided, since the lowest states are too close to rank with confidence."]}, "run_times": {"this_property": ["r²SCAN relaxation in a fixed cell, 7 runs (26 atoms, 224 k-points, spin-polarised): from 6.0 min (4 steps) to 13 min (6 steps) on 16 vCPUs (Intel Xeon), summing to 69 min."]}}